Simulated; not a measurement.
{"formula": "BaGaWO5", "space_group": "C2/c", "property": "refractive index and optical absorption", "method": {"name": "r²SCAN+U by independent particles, moved to HSE06's gap, without excitons, local fields, phonons or spin–orbit coupling", "program": "dft", "known_error": "We have no test on magnets, and in our tests on 54 other crystals with direct gaps over 1.2 eV, it missed the refractive index measured below the gap by 3% on average."}, "notes": ["In a magnet one shift for all transitions is crude, and those within an ion's own shell, which colour many such crystals, are missing. If p, d or f levels of W form a band edge, spin–orbit coupling mixes them, which can brighten a weak or forbidden transition, though not one that parity forbids.", "Spin–orbit coupling, which is left out, may change the gap and this spectrum.", "The onsets share the error of HSE06's gap. In our one test on a magnet of a 4d or 5d metal HSE06's gap was about 2 eV wider than the measured one, and in 44 magnetic insulators of 3d metals it missed by 0.7 eV on average.", "The remaining notes are on the crystal's structure and ground state.", "The gap in r²SCAN+U may be too narrow, but a U on Mo or W can also open a gap in a crystal that is really a metal.", "The magnetic orders were compared without spin–orbit coupling, which is strong on W, and can change which is lowest.", "r²SCAN+U can choose the wrong magnetic order, or give one to a crystal that really has none.", "A U can give moments to a compound with one d electron that really has none, as it does the metal SrVO₃, and VO₂, whose ions really pair."], "caution": "Some of these results are doubtful; see the notes after them.", "structure": {"cell": {"a": 7.037, "b": 9.451, "c": 7.573, "beta": 114.07}, "sites": [["Ba", "4e", 0, 0.3294, 0.25], ["Ga", "4e", 0, 0.6929, 0.25], ["W", "4a", 0, 0, 0], ["O", "4e", 0, 0.0465, 0.25], ["O", "8f", 0.0877, 0.1988, 0.595], ["O", "8f", 0.2101, 0.4318, 0.8996]], "relaxed_in": "r²SCAN+U (U = 3 eV on W)", "starting_structure": "a calculated one from the Alexandria database"}, "values": {"refractive_index_at_long_wavelengths": 2.23, "electronic_permittivity": 4.98, "refractive_index_at_589_nm": 1.85, "refractive_index_at_589_nm_by_polarisation": {"along c": 1.21, "along b": 2.16, "perpendicular to the bc plane": 2.17}, "birefringence_at_long_wavelengths": 0.357, "birefringence_at_589_nm": 0.953, "abbe_number": null, "onset_of_direct_absorption_at_1_per_μm_eV": 1.48, "onset_above_band_gap_eV": 0.33, "onset_of_direct_absorption_at_10_per_μm_eV": 1.58, "direct_absorption_at_589_nm_per_μm": 6.4, "efficiency_of_an_ideal_solar_cell_0.5_μm_thick_by_direct_absorption_percent": 21.8}, "ground_state": {"method": "r²SCAN+U", "program": "dft", "energy_above_hull_meV_per_atom": 92, "magnetic_order": "antiferromagnetic"}, "notes_on_the_results": {"notes": ["Every transition is moved down by 0.12 eV, which makes the least direct gap 1.48 eV, as in HSE06. The band gap in HSE06 is 1.15 eV, and without phonons nothing is absorbed between the two.", "The transition across r²SCAN+U's least direct gap is forbidden or nearly so: its Kane energy 2|p|²/m is under 0.01 eV. The first transition at that point whose mean Kane energy is 1 eV or more lies 3.05 eV higher.", "The polarisations' onsets lie close together: their spread, from where one reaches 1 per μm to where all do, is 0.04 eV.", "Up to 8 eV, the mean ε₂, smoothed by 0.1 eV, has peaks of 4.0 at 1.6 eV and 5.0 at 4.9 eV.", "Light of 589 nm lies above the direct gap, so the index there is the real part of a complex one, which we haven't tested and which can change fast with the wavelength. The mean index rises by 0.0830 from 656 to 486 nm, for an Abbe number of 10.2, which doesn't count, since the crystal absorbs at or near those wavelengths.", "The mean indices, the absorption, its onsets and the efficiency are from n and k averaged over the three principal polarisations, whose permittivities are the eigenvalues of the complex tensor. The electronic permittivity is the mean of those eigenvalues in the static limit, and so needn't be the mean index squared. At 589 nm the three polarisations have indices of 1.21, 2.16 and 2.17, and coefficients 4πk/λ of 16, 2.4 and 0.69 per μm. Where the polarisations differ much, a real film or powder can be far from their mean, depending on its grains' size and orientation.", "Sunlight (AM1.5G) offers 42.4 mA/cm² above the band gap of 1.15 eV, of which a film 500 nm thick on a mirror, with no reflection at its front, absorbs 28.0 by direct transitions. With only the radiative loss of a perfect absorber with that gap, a film's efficiency would be 21.8%. With so indirect a gap a real film also absorbs with a phonon's help, as silicon does, and could be far more efficient.", "HSE06 can hold up moments and open a false gap in a compound of a 4d or 5d metal that is really a metal, as many ruthenates and molybdates are.", "The remaining notes are on the crystal's structure and ground state.", "The lowest calculated mixture of competing phases rests on the fitted energy of W, with which that metal's compounds are usually off by 0.1 eV for each of its atoms, and seldom by over 0.3. Alloys and other metal-rich compounds of W are left out in r²SCAN+U, and one of them might lower the mixture."]}, "run_times": {"this_property": ["HSE06 single point with band energies, 2 runs (32 atoms, 20 k-points, bands at 7 k-points, spin-polarised): 77 s to 2.4 min each on 16 vCPUs (AMD EPYC).", "PBEsol+U single point, 2 runs (32 atoms, 8 k-points, spin-polarised): 16 s each on 4 vCPUs (AMD EPYC).", "PBEsol+U search for the lowest filling of the orbitals (32 atoms, 8 k-points, spin-polarised, light settings): 2.4 min on 4 vCPUs (AMD EPYC).", "r²SCAN+U single point with independent-particle optics (32 atoms, 90 k-points, 272 bands, k·p interpolation between the k-points, spin-polarised): 2.5 min on 16 vCPUs (AMD EPYC).", "r²SCAN+U single point with independent-particle optics (32 atoms, 90 k-points, 1 k-point for the optics, 86 empty bands, spin-polarised): 1.9 min on 16 vCPUs (AMD EPYC).", "Together these used 2.4 vCPU-hours."]}}